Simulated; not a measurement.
{"formula": "MgPtZn4", "space_group": "P6/mmm", "property": "relaxed structure and formation energy", "method": {"name": "r²SCAN", "program": "our DFT code", "known_error": "On alloys and other crystals with few anions or none in our tests, it missed measured formation enthalpies by 0.05 eV per atom and volumes by 1.5% on average. Its competing phases and elements may have used any of our builds. Put on one zero, their energies agreed within 0.13 meV per atom in nine of ten, but about one magnetic run in fifty ended in another state."}, "notes": ["The values with spin–orbit coupling rest on a further run, with no atom moved. All the others leave it out. In our tests on six compounds, our DFT code and VASP differed by 0.01 eV per atom on average in the coupling's effect on the formation energy.", "The hull is built from a list of measured and predicted phases of these elements, in the same method. Most of those were relaxed by a learned potential and then loosely by DFT, which in a few left the potential's cell as it was.", "In our tests the cohesive energies of 22 transition metals missed by 0.4 eV per atom on average, and a compound carries its elements' errors in proportion.", "The states at the Fermi level are averaged over about 0.1 eV.", "The formation energy is relative to hcp Mg, fcc Pt and hcp Zn.", "Our list of phases has no other structure of this formula, so none was compared."], "structure": {"cell": {"a": 4.335, "c": 5.398}, "sites": [["Mg", "1a", 0, 0, 0], ["Pt", "1b", 0, 0, 0.5], ["Zn", "4h", "1/3", "2/3", 0.2618]], "relaxed_in": "r²SCAN", "before_relaxation": {"source": "a calculated one from the Alexandria database", "space_group": "C2/m", "cell": {"a": 8.784, "b": 3.936, "c": 5.549, "beta": 105.99}, "sites": [["Mg", "2a", 0, 0, 0], ["Pt", "2c", 0, 0, 0.5], ["Zn", "4i", 0.3258, 0, 0.6624], ["Zn", "4i", 0.3435, 0, 0.1836]]}}, "values": {"formation_energy_eV_per_atom": -0.333, "energy_above_hull_meV_per_atom": 71, "cohesive_energy_eV_per_atom": 2.55, "band_gap_eV": 0.0, "states_at_fermi_level_per_eV_per_atom": 0.23, "unenhanced_sommerfeld_coefficient_mJ_per_K2_per_mol_of_atoms": 0.53, "density_g_per_cm3": 9.09, "volume_Å3_per_atom": 14.64, "magnetic_order": "none", "formation_energy_with_spin_orbit_eV_per_atom": -0.322, "band_gap_with_spin_orbit_eV": 0.0, "states_at_fermi_level_with_spin_orbit_per_eV_per_atom": 0.23, "dimensions_of_bonding": 3, "is_polar": false, "nearest_neighbours_Å": {"Zn–Zn": 2.5, "Mg–Pt": 2.7}, "neighbours": {"Mg": "2 Pt at 2.70 Å and 12 Zn at 2.87 Å", "Pt": "2 Mg at 2.70 Å and 12 Zn at 2.81 Å", "Zn": "5 Zn (3 at 2.50, 1 at 2.57 and 1 at 2.83 Å), 3 Pt at 2.81 Å and 3 Mg at 2.87 Å"}, "lowest_mixture_of_other_formulas": [{"formula": "Mg2PtZn3", "space_group": "R-3m", "share_of_atoms": 0.5, "formation_energy_eV_per_atom": -0.485, "structure_is_from": "Alexandria"}, {"formula": "Pt2Zn11", "space_group": "I-43m", "share_of_atoms": 0.433, "formation_energy_eV_per_atom": -0.306, "structure_is_by_analogy": true}, {"formula": "PtZn3", "space_group": "I4/mmm", "share_of_atoms": 0.067, "formation_energy_eV_per_atom": -0.441, "structure_is_from": "the Materials Project"}], "energy_above_that_mixture_meV_per_atom": 71}, "notes_on_the_results": {"notes": ["DFT reaches this structure both by itself and after a learned potential has taken the relaxation's first steps. No distortion of lower symmetry was looked for, except any that an order of spins or orbitals brings, so the crystal may be unstable against one.", "The crystal's relaxation began in space group C2/m with 6 atoms in the primitive cell, and ended within 0.03 Å of the higher symmetry of space group P6/mmm.", "No lower state came from starting with parallel spins."]}, "run_times": {"relaxation_and_ground_state": ["The learned potential PET-MAD, first guess at the structure, which DFT may not use (6 atoms): 16 s on 4 vCPUs (Intel Xeon).", "Our DFT code, r²SCAN single point, 5 runs (6 atoms): from 9 s (384 k-points, light settings) to 19 s (108 k-points, spin-polarised) on 4 vCPUs (Intel Xeon), summing to 69 s.", "Our DFT code, r²SCAN relaxation, 4 runs (6 atoms): from 11 s (480 k-points, 7 steps) to 17 s (450 k-points, 11 steps) on 16 vCPUs (Intel Xeon), summing to 53 s.", "Our DFT code, r²SCAN relaxation (6 atoms, 192 k-points, 6 steps): 17 s on 4 vCPUs (Intel Xeon).", "Our DFT code, r²SCAN single point with band energies (6 atoms, 576 k-points, bands at 406 k-points): 13 s on 16 vCPUs (Intel Xeon).", "Our DFT code, r²SCAN single point with density of states (6 atoms, 300 k-points, 2,400-point k-mesh for the density of states): 18 s on 4 vCPUs (Intel Xeon).", "Our DFT code, r²SCAN+SOC single point with density of states (6 atoms, 300 k-points, 2,400-point k-mesh for the density of states): 17 s on 16 vCPUs (AMD EPYC).", "Together these used 30 vCPU-minutes."]}}